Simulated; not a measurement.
{"formula": "Ba2ScSbO6", "space_group": "Fm-3m", "property": "electric field gradients and quadrupole couplings", "method": {"name": "r²SCAN", "program": "dft", "known_error": "In our tests on 74 crystals, 83 quadrupole couplings of various elements lay typically 10% from the measured ones, and within 25% four times in five, though small ones can be far off."}, "notes": ["The gradients are for atoms at rest. Vzz is the tensor's principal value of largest size. A coupling is the size of eQVzz/h, for the isotope's tabulated quadrupole moment Q (Stone, IAEA, INDC(NDS)-0833, 2021).", "Spin–orbit coupling is left out, which can move the gradients at and beside Sb. In our tests it moved some heavy elements' by next to nothing, and Bi's in Bi₂Se₃ by over half.", "The remaining notes are on the crystal's structure and ground state.", "The gap in r²SCAN is typically 20 to 30% too narrow, by our tests."], "structure": {"cell": {"a": 8.221}, "sites": [["Ba", "8c", 0.25, 0.25, 0.25], ["Sc", "4a", 0, 0, 0], ["Sb", "4b", 0.5, 0.5, 0.5], ["O", "24e", 0.257, 0, 0]], "relaxed_in": "r²SCAN", "starting_structure": "a guess, made by putting other elements into a known structure and scaling its cell"}, "values": {"sites": {"Ba": {"Vzz_1e21_V_per_m2": 0.0}, "Sc": {"Vzz_1e21_V_per_m2": 0.0}, "Sb": {"Vzz_1e21_V_per_m2": 0.0}, "O": {"Vzz_1e21_V_per_m2": 8.0, "asymmetry": 0.0, "Vzz_axis": "along ⟨100⟩ (along its bonds to Sb and Sc)", "isotope": "17O", "quadrupole_coupling_size_MHz": 4.95, "highest_NQR_line_MHz": 1.48}}}, "ground_state": {"method": "r²SCAN", "program": "dft", "energy_above_hull_meV_per_atom": 0, "magnetic_order": "none"}, "notes_on_the_results": {"notes": ["Among the atoms of O, Vzz lies along 3 different directions.", "By Löwdin's projections, O's p orbital along the axis of Vzz holds 1.55 electrons, and the two across it 1.75 each on average. These counts move charge from anions to cations, so they compare only between sites with like neighbours, and to about 0.03 electron. In our tests such counts followed large changes of a gradient, but not always those of about 10%.", "The remaining notes are on the crystal's structure and ground state.", "The crystal's relaxation began in space group P2_1/c with 20 atoms in the primitive cell, and ended within 0.03 Å of the higher symmetry of space group Fm-3m."]}, "run_times": {"this_property": ["r²SCAN single point with electric field gradients (10 atoms, 7×7×7 k-mesh): 6 s on 4 vCPUs (AMD EPYC).", "r²SCAN single point (10 atoms, 7×7×7 k-mesh): 6 s on 4 vCPUs (AMD EPYC).", "Together these used 48 vCPU-seconds."]}}